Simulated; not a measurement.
{"formula": "SrCa5S6", "space_group": "C2/m", "property": "point defect", "of": {"defect": "interstitial Sr"}, "method": {"name": "HSE06 supercell at one k-point, with the atoms held where r²SCAN left them after a search in PBEsol, and corrected for its size", "program": "VASP 6.6.1, with our DFT code for the band gap and the permittivities, and pydefect 0.10.1 for the correction"}, "notes": ["Charges from +2 to 0 were calculated, in a supercell of 48 atoms whose images lie 10.8 Å apart. There, at one mean-value k-point, away from Γ, VASP relaxed six defect structures with PBEsol, and then, with r²SCAN, the best at each charge that the defect held. A relaxation stops, often at its first step in the second functional, once it is predicted to gain under 4 meV more in the first or 8 meV in the second, and that gain is counted. One that runs out of steps may have up to 50 meV left. The size correction (after Kumagai and Oba) uses a static permittivity of 11.0.", "Only its likeliest places were calculated, so a lower one may have been missed. Only the nearest neighbours are listed, so longer bonds may be left out.", "The remaining notes are on the crystal's structure and ground state.", "The gap in r²SCAN is typically 20 to 30% too narrow, by our tests."], "caution": "Some of these results are doubtful; see the notes after them.", "values": {"host_band_gap_eV": 3.42, "stable_charges": [2, 1, 0], "further_charges_may_be_stable": true, "transition_levels": [{"charges": "+2/+1", "above_valence_band_eV": null, "below_conduction_band_eV": null}, {"charges": "+1/0", "above_valence_band_eV": null, "below_conduction_band_eV": null}]}, "structure": {"cell": {"a": 7.053, "b": 12.215, "c": 7.05, "beta": 109.49}, "sites": [["Sr", "2a", 0, 0, 0], ["Ca", "2d", 0, 0.5, 0.5], ["Ca", "4g", 0, 0.3331, 0], ["Ca", "4h", 0, 0.1664, 0.5], ["S", "4i", 0.2561, 0, 0.7447], ["S", "8j", 0.2446, 0.3294, 0.746]], "relaxed_in": "r²SCAN", "starting_structure": "a calculated one from the Alexandria database"}, "ground_state": {"method": "r²SCAN", "program": "our DFT code", "energy_above_hull_meV_per_atom": 10, "magnetic_order": "none"}, "notes_on_the_results": {"notes": ["VASP then ran HSE06 on three of the defect's structures and on the perfect cell, with the atoms held. Those are the states that were stable in r²SCAN or might become so, and the hybrid hasn't tested any other charge. The valence-band top is the perfect cell's highest level, moved by r²SCAN's step from its k-point to the true top, and the gap of 3.4 eV is HSE06's by our DFT code.", "A carrier is widely spread in the hybrid. In so small a cell its exchange with itself and the size correction then make its level too deep, so that isn't settled.", "As the Fermi level rises through the gap, the defect's charge goes from +2 to +1, then 0. (+2/+1) isn't settled, and came out 3.07 eV above the valence-band top and 0.36 eV below the conduction-band bottom. (+1/0) isn't settled, and came out 3.36 eV above the valence-band top and 0.06 eV below the conduction-band bottom. No negative state was found to be stable in the gap.", "Counting from the valence-band top, the study from r²SCAN's energies, in the same gap, has (+2/+1) shallow, about 0.19 eV from the conduction-band bottom by a hydrogen-like model; (+1/0) at 3.37 eV.", "At a charge of +2, it has 4 S at 2.64 Å and 4 Ca at 2.96 to 3.00 Å. At a charge of +1, with one unpaired electron and 34% of the atoms' spin on two Sr and four Ca, it has 4 S at 2.64 Å and 4 Ca at 2.98 to 3.02 Å. At a charge of 0, it has 4 S at 2.65 Å and 4 Ca at 2.94 Å.", "At a charge of +1 and 0 a carrier has a wide orbital, which in so small a cell gains up to 0.11 eV too much by exchange with itself, so it may be bound that much less.", "No run was made at a negative charge, since the search stops where PBEsol shows no level of the defect's own for more electrons, so such a state isn't ruled out.", "HSE06 often makes so wide a gap too narrow, by a few tenths of an eV or, in the widest, by over 2 eV, so levels may lie further from one edge or both than is given, and one just inside the true gap may be missed."], "on_the_method": {"known_error": "This sort of defect wasn't checked systematically, but donors' levels deeper than 0.1 eV were 0.3 eV from measured ones on average, and anion vacancies' 0.5 eV."}}, "run_times": {"this_property": ["Our DFT code, r²SCAN single point (12 atoms, 36 k-points): 7 s on 4 vCPUs (AMD EPYC).", "Our DFT code, HSE06 single point with band energies (12 atoms, 36 k-points, bands at 1 k-point): 30 s on 16 vCPUs (AMD EPYC).", "Our DFT code, r²SCAN single point with band energies (12 atoms, 4×4×4 k-mesh, bands at 4 k-points): 8 s on 4 vCPUs (AMD EPYC).", "Our DFT code, r²SCAN DFPT Γ-point phonons, permittivity and Born charges with their ground state (12 atoms, 36 k-points, further k-points of its own for the field's response): 26 s on 16 vCPUs (AMD EPYC).", "pydefect, finite-size charge corrections, 7 runs: 2 to 4 s each on 4 vCPUs, summing to 20 s.", "Its runs, timed or not, include those on the perfect crystal, and the semilocal search for the defect's structures."]}}